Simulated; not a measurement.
{"formula": "VMo5Cr4", "space_group": "P4/mmm", "property": "electric field gradients and quadrupole couplings", "method": {"name": "r²SCAN", "program": "dft", "known_error": "In our tests on 74 crystals, none a known magnet or with a U, 83 quadrupole couplings lay typically 10% from the measured ones, but small ones can be far off, and in four salts with nearly degenerate d orbitals Fe's Mössbauer splittings were mostly 1.6 to 3 times too large."}, "notes": ["The gradients are for atoms at rest. Vzz is the tensor's principal value of largest size. A coupling is the size of eQVzz/h, for the isotope's tabulated quadrupole moment Q (Stone, IAEA, INDC(NDS)-0833, 2021). A site's number counts its element's sites in the structure's order.", "The gradients are those of the magnetic state, whose order, uneven filling of the orbitals or slight distortion can give a site a gradient or an asymmetry that the structure's symmetry forbids. Where it makes a site's atoms differ, the largest is given. An NQR line leaves out the hyperfine field of that order, which would split it.", "The remaining notes are on the crystal's structure and ground state.", "r²SCAN puts the magnetic metals Cr, Fe and Co too low in energy beside many of their compounds, so one that has been made can seem unstable, most of all where that element is among its competing phases."], "caution": "Some of these results are doubtful; see the notes after them.", "values": {"sites": {"V": {"Vzz_1e21_V_per_m2": 0.88, "asymmetry": 0.0, "Vzz_axis": "along c", "isotope": "51V", "quadrupole_coupling_size_MHz": 1.1, "highest_NQR_line_MHz": 0.236}, "Mo1": {"Vzz_1e21_V_per_m2": null}, "Mo2": {"Vzz_1e21_V_per_m2": 0.39, "asymmetry": 0.0, "isotope": "95Mo", "quadrupole_coupling_size_MHz": 0.208, "highest_NQR_line_MHz": 0.062}, "Mo3": {"Vzz_1e21_V_per_m2": -0.25, "asymmetry": 0.0, "isotope": "95Mo", "quadrupole_coupling_size_MHz": 0.133, "highest_NQR_line_MHz": 0.04}, "Cr1": {"Vzz_1e21_V_per_m2": -0.46, "asymmetry": 0.0, "isotope": "53Cr", "quadrupole_coupling_size_MHz": 1.66, "highest_NQR_line_MHz": 0.828}, "Cr2": {"Vzz_1e21_V_per_m2": -0.14, "asymmetry": 0.0, "isotope": "53Cr", "quadrupole_coupling_size_MHz": 0.497, "highest_NQR_line_MHz": 0.249}}}, "structure": {"cell": {"a": 3.019, "c": 15.103}, "sites": [["V", "1a", 0, 0, 0], ["Mo", "1d", 0.5, 0.5, 0.5], ["Mo", "2h", 0.5, 0.5, 0.1022], ["Mo", "2h", 0.5, 0.5, 0.3011], ["Cr", "2g", 0, 0, 0.2017], ["Cr", "2g", 0, 0, 0.4005]], "relaxed_in": "r²SCAN", "starting_structure": "a calculated one from the Alexandria database"}, "ground_state": {"method": "r²SCAN", "program": "dft", "energy_above_hull_meV_per_atom": 161, "magnetic_order": "ferrimagnetic", "kind_of_order_is_decided_in_this_method": false}, "notes_on_the_results": {"notes": ["In 10²¹ V/m², Vzz comes out as +0.01 (asymmetry 0.00) at Mo1. That isn't given as a value, since it changes much with the k-points.", "By Löwdin's projections, V's d orbitals hold 3.92 electrons, and dxy + dx²−y² − (dxz + dyz)/2 − dz² is +0.01, with z along the axis of Vzz. These counts move charge from anions to cations, so they compare only between sites with like neighbours, and to about 0.03 electron. A positive imbalance makes Vzz more positive, but uneven p orbitals, which aren't counted, often outweigh it.", "At Mo2, Mo3, Cr1 and Cr2, a coarser mesh of k-points may change the gradient by up to a quarter, or by 0.04 × 10²¹ V/m² where it is small.", "The remaining notes are on the crystal's structure and ground state.", "The magnetic order is undecided, since the lowest states are too close to rank with confidence. DFT often gives a metal weak moments that the real one lacks, so this one's may not be real."]}, "run_times": {"this_property": ["r²SCAN single point with electric field gradients, 2 runs (10 atoms, spin-polarised): 71 s (2,888 k-points) and 78 s (1,350 k-points) on 16 vCPUs.", "r²SCAN single point (10 atoms, 676 k-points, spin-polarised): 35 s on 16 vCPUs (AMD EPYC).", "Together these used 49 vCPU-minutes."]}}